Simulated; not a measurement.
{"material": "amorphous In₆₉Sn₁₉W₇Mg₅ oxide", "nominal_atomic_percent": {"In": 25.79, "Mg": 1.87, "O": 62.62, "Sn": 7.1, "W": 2.62}, "how_its_cells_were_made": "The learned potential PET-MAD-S 1.6 cooled 6 melts of about 101 atoms (starting temperature 3200 to 3500 K) at 73 to 670 K/ps, with its pressure corrected to DFT's, to 45% of their starting temperature, and then to 300 K in a few ps. VASP, in r²SCAN+rVV10 without spin, then relaxed each glass's atoms and volume at 0 K. Springs kept the hot anions from pairing. So fast a quench leaves more disorder than a real glass has, and the composition may really crystallise or unmix.", "cell": "Number 4 of 6. One cell's values scatter about the glass's.", "atoms_in_the_cell": {"In": 26, "Mg": 2, "O": 64, "Sn": 7, "W": 3}, "structure": {"method": "A learned potential's quench, last relaxed in r²SCAN+rVV10 by our DFT code.", "cubic_cell_side_angstrom": 11.009, "positions_angstrom": {"In": [[3.33, 1.99, 5.33], [5.88, 4.69, 4.67], [6.69, 3.17, 0.67], [4.58, 5.27, 0.07], [4.71, 7.42, 6.33], [9.28, 2.79, 9.77], [6.83, 0.68, 9.17], [9.71, 0.03, 4.24], [0.15, 2.62, 1.45], [6.05, 8.57, 9.25], [10.98, 8.55, 2.06], [3.4, 3.4, 2.45], [7.06, 5.38, 8.24], [7.69, 10.8, 1.15], [0.14, 5.91, 4.25], [4.78, 3.11, 8.33], [9.22, 7.63, 10.4], [3.76, 10.99, 8.32], [1.89, 7.97, 8.86], [10.15, 5.55, 7.46], [3.72, 8.73, 0.36], [8.37, 7.82, 4.74], [4.5, 9.84, 3.29], [9.23, 5.37, 1.84], [3.19, 6.75, 3.45], [6.6, 1.66, 3.64]], "Mg": [[4.32, 1.23, 0.54], [1.47, 6.12, 0.89]], "O": [[4.47, 7.92, 2.28], [10.06, 0.03, 8.34], [1.24, 6.84, 2.77], [3.6, 8.61, 4.77], [9.52, 7.38, 6.51], [10.76, 4.04, 2.94], [8.41, 4.75, 6.71], [6.12, 10.61, 4.13], [8.15, 8.68, 8.84], [1.65, 0.11, 9.11], [2.69, 10.58, 6.51], [8.87, 5.87, 9.21], [1.0, 7.55, 5.26], [10.53, 6.78, 0.87], [3.68, 10.51, 1.42], [0.73, 9.15, 7.25], [0.96, 6.01, 8.45], [0.88, 10.21, 1.06], [4.51, 3.21, 0.66], [4.23, 5.88, 4.99], [8.71, 9.98, 5.99], [7.93, 2.31, 8.2], [0.98, 4.25, 0.11], [6.91, 1.3, 5.8], [6.54, 8.33, 5.73], [9.23, 6.26, 3.68], [5.91, 10.31, 7.79], [5.66, 6.89, 8.11], [0.43, 10.54, 5.39], [5.98, 4.25, 9.71], [2.85, 7.99, 6.99], [10.84, 8.65, 9.43], [3.35, 0.57, 3.82], [9.39, 9.69, 0.39], [6.63, 6.67, 3.6], [4.83, 1.34, 9.61], [7.52, 3.51, 4.32], [6.39, 10.15, 10.58], [4.32, 1.61, 7.02], [6.81, 8.94, 2.03], [7.83, 1.55, 10.74], [5.4, 7.31, 0.04], [1.98, 7.79, 10.98], [10.65, 1.53, 10.79], [2.91, 5.56, 9.88], [8.8, 3.75, 0.68], [6.12, 5.19, 1.6], [9.57, 9.06, 3.48], [2.23, 1.91, 1.42], [3.18, 5.39, 1.79], [4.84, 2.97, 3.96], [0.12, 4.61, 5.79], [3.87, 9.13, 9.32], [10.86, 3.72, 8.71], [8.41, 0.8, 2.85], [5.9, 4.12, 6.81], [6.03, 1.32, 1.66], [2.18, 3.39, 4.17], [2.64, 3.24, 8.69], [0.27, 1.3, 3.24], [1.35, 2.02, 6.31], [9.68, 1.94, 5.48], [1.62, 9.46, 3.52], [7.94, 6.9, 0.94]], "Sn": [[6.73, 10.33, 5.99], [1.9, 0.21, 2.49], [9.69, 9.06, 7.6], [10.93, 10.59, 10.3], [0.3, 2.88, 4.75], [0.81, 0.36, 7.26], [8.02, 2.88, 6.23]], "W": [[6.38, 7.2, 1.87], [1.5, 4.43, 9.36], [1.8, 9.1, 5.51]]}}, "density": {"method": "The volume that VASP's r²SCAN+rVV10 gave after the learned potential's quench.", "known_error": "It was 4% from the measured density (root mean square) in 45 oxide glasses and dense films.", "g_per_cm3": 6.77}, "thermal_conductivity": {"method": "Calculated by the harmonic theory of Allen and Feldman, in r²SCAN+rVV10 without spin, by our plane-wave PAW DFT code. That relaxed the cell's atoms again at its volume, to 0.003 eV/Å, and found its force constants by perturbation theory, at 500 eV and Γ. They were interpolated to 4×4×4 wavevectors, with the long-ranged forces of the Born charges. A mode's diffusivity sums its couplings to the others by the heat flux, and we gave that sum's delta function a Gaussian's standard deviation of 1 meV, which is four spacings of the lower half of the modes. The modes have Bose–Einstein statistics, and the structure is frozen at every temperature. Anharmonicity, the long free paths of sound waves, any electrons' heat and a film's interfaces are left out.", "known_error": "It usually reads low, and it failed its check on films. For about 55 bulk oxide glasses at room temperature, it gave a median 0.8 of the measured value, and 0.65 to 1.1 for eight in ten. About a quarter of those were measured as diffusivities, which we multiplied by our own heat capacities. For 19 oxide and nitride films the median was 0.8 too, but that range was 0.5 to 1.6, and it predicted the changes between one laboratory's films no better than assuming none. In–Zn and In–Ga–Zn oxides read 0.45 to 0.75, and no oxide of Hf or Zr could be checked. Other temperatures are nearly unchecked, and the cold values can be much lower still, as Si₃N₄'s was at 100 K.", "cautions": ["Some of these results are doubtful; see the notes after them."], "at_300_k_w_per_m_k": 0.732, "along_x_y_and_z_at_300_k_w_per_m_k": [0.716, 0.723, 0.757], "by_temperature_w_per_m_k": {"100 K": 0.409, "150 K": 0.537, "200 K": 0.627, "250 K": 0.689, "300 K": 0.732, "400 K": 0.784, "500 K": 0.813, "600 K": 0.829}, "notes_on_the_results": {"cautions": ["In this cell, the Bragg reflections are near or over our limit for a glass, so there may be some crystalline order."]}}, "dielectric_response": {"method": "Perturbation theory in r²SCAN+rVV10 by our DFT code, on a shifted 2×2×2 mesh, with the ions' part from the harmonic modes at Γ. One soft mode can dominate that part in a cell.", "known_error": "These weren't themselves checked against measurements. In 356 oxide cells both constants were a median 2% above those of a method in VASP, whose static constant erred by about 25% against measured oxides. That one was 1.6 to 1.8 times too high for five of nine films with much La or Zr, and only 0.4 to 0.6 of the four highest measured constants, those of Nb₂O₅, SrTa₂O₆, LaLuO₃ and a bismuth borate.", "electronic_dielectric_constant": 4.42, "static_dielectric_constant": 18.4, "mean_born_charges_e": {"In": 3.34, "Mg": 2.12, "O": -2.14, "Sn": 4.0, "W": 6.02}}, "notes_on_the_results": {"remarks": ["3 of the 6 melts showed Bragg peaks at first, and ended amorphous only when cooled again, faster."]}, "run_times": ["r²SCAN+rVV10 relaxation, perturbation theory with a field and Allen–Feldman sums in our DFT code (102 atoms): 593 s on 16 vCPUs (AMD EPYC)."]}